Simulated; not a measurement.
{"formula": "CuMg30AlO32", "space_group": "P4/mmm", "property": "electric field gradients and quadrupole couplings", "method": {"name": "r²SCAN", "program": "dft", "known_error": "In our tests on 74 crystals, 83 quadrupole couplings of various elements lay typically 10% from the measured ones, and within 25% four times in five, though small ones can be far off."}, "notes": ["The gradients are for atoms at rest. Vzz is the tensor's principal value of largest size. A coupling is the size of eQVzz/h, for the isotope's tabulated quadrupole moment Q (Stone, IAEA, INDC(NDS)-0833, 2021). A site's number counts its element's sites in the structure's order.", "The remaining notes are on the crystal's structure and ground state.", "r²SCAN binds monovalent Cu in oxides too weakly against divalent Cu and the metal, by about 0.1 eV for each Cu atom in our test against measurement. So it makes Cu₂O unstable against CuO and Cu, though the real one is stable.", "r²SCAN puts Cu's and Ag's filled d levels too high, so such a compound's gap is typically 0.8 to 1.5 eV too narrow, and can close."], "caution": "Some of these results are doubtful; see the notes after them.", "structure": {"cell": {"a": 8.395, "c": 8.43}, "sites": [["Cu", "1a", 0, 0, 0], ["Mg", "1c", 0.5, 0.5, 0], ["Mg", "1d", 0.5, 0.5, 0.5], ["Mg", "2e", 0, 0.5, 0.5], ["Mg", "2f", 0, 0.5, 0], ["Mg", "4j", 0.2481, 0.2481, 0], ["Mg", "4k", 0.2501, 0.2501, 0.5], ["Mg", "8s", 0.2481, 0, 0.2468], ["Mg", "8t", 0.2496, 0.5, 0.2489], ["Al", "1b", 0, 0, 0.5], ["O", "2g", 0, 0, 0.2806], ["O", "2h", 0.5, 0.5, 0.2514], ["O", "4i", 0, 0.5, 0.2539], ["O", "4l", 0.2594, 0, 0], ["O", "4m", 0.2391, 0, 0.5], ["O", "4n", 0.251, 0.5, 0], ["O", "4o", 0.2485, 0.5, 0.5], ["O", "8r", 0.2494, 0.2494, 0.2504]], "relaxed_in": "r²SCAN", "starting_structure": "a calculated one from the Materials Project"}, "values": {"sites": {"Cu": {"Vzz_1e21_V_per_m2": 7.32, "asymmetry": 0.0, "Vzz_axis": "along c (towards a neighbouring O)", "isotope": "63Cu", "quadrupole_coupling_size_MHz": 38.9, "highest_NQR_line_MHz": 19.5}, "Mg1": {"Vzz_1e21_V_per_m2": 0.45, "asymmetry": 0.0, "isotope": "25Mg", "quadrupole_coupling_size_MHz": 2.17, "highest_NQR_line_MHz": 0.652}, "Mg2": {"Vzz_1e21_V_per_m2": -0.27, "asymmetry": 0.0, "isotope": "25Mg", "quadrupole_coupling_size_MHz": 1.3, "highest_NQR_line_MHz": 0.39}, "Mg3": {"Vzz_1e21_V_per_m2": 1.6, "asymmetry": 0.24, "isotope": "25Mg", "quadrupole_coupling_size_MHz": 7.71, "highest_NQR_line_MHz": 2.29}, "Mg4": {"Vzz_1e21_V_per_m2": -1.43, "asymmetry": 0.48, "isotope": "25Mg", "quadrupole_coupling_size_MHz": 6.89, "highest_NQR_line_MHz": 1.98}, "Mg5": {"Vzz_1e21_V_per_m2": -0.25, "asymmetry": 0.95, "isotope": "25Mg", "quadrupole_coupling_size_MHz": 1.2, "highest_NQR_line_MHz": 0.319}, "Mg6": {"Vzz_1e21_V_per_m2": 0.158, "asymmetry": 0.16, "isotope": "25Mg", "quadrupole_coupling_size_MHz": 0.762, "highest_NQR_line_MHz": 0.227}, "Mg7": {"Vzz_1e21_V_per_m2": 0.43, "asymmetry": 0.03, "isotope": "25Mg", "quadrupole_coupling_size_MHz": 2.08, "highest_NQR_line_MHz": 0.623}, "Mg8": {"Vzz_1e21_V_per_m2": -0.104, "asymmetry": 0.48, "isotope": "25Mg", "quadrupole_coupling_size_MHz": 0.499, "highest_NQR_line_MHz": 0.144}, "Al": {"Vzz_1e21_V_per_m2": -3.15, "asymmetry": 0.0, "isotope": "27Al", "quadrupole_coupling_size_MHz": 11.2, "highest_NQR_line_MHz": 3.35}, "O1": {"Vzz_1e21_V_per_m2": 2.22, "asymmetry": 0.0, "isotope": "17O", "quadrupole_coupling_size_MHz": 1.38, "highest_NQR_line_MHz": 0.413}, "O2": {"Vzz_1e21_V_per_m2": -0.01, "asymmetry": 0.0, "isotope": "17O", "quadrupole_coupling_size_MHz": 0.0061, "highest_NQR_line_MHz": 0.0018}, "O3": {"Vzz_1e21_V_per_m2": -0.152, "asymmetry": 0.39, "isotope": "17O", "quadrupole_coupling_size_MHz": 0.094, "highest_NQR_line_MHz": 0.027}, "O4": {"Vzz_1e21_V_per_m2": 1.06, "asymmetry": 0.52, "isotope": "17O", "quadrupole_coupling_size_MHz": 0.656, "highest_NQR_line_MHz": 0.188}, "O5": {"Vzz_1e21_V_per_m2": 2.28, "asymmetry": 0.26, "isotope": "17O", "quadrupole_coupling_size_MHz": 1.41, "highest_NQR_line_MHz": 0.418}, "O6": {"Vzz_1e21_V_per_m2": 0.32, "asymmetry": 0.34, "isotope": "17O", "quadrupole_coupling_size_MHz": 0.2, "highest_NQR_line_MHz": 0.059}, "O7": {"Vzz_1e21_V_per_m2": -0.28, "asymmetry": 0.27, "isotope": "17O", "quadrupole_coupling_size_MHz": 0.174, "highest_NQR_line_MHz": 0.051}, "O8": {"Vzz_1e21_V_per_m2": 0.24, "asymmetry": 0.16, "isotope": "17O", "quadrupole_coupling_size_MHz": 0.152, "highest_NQR_line_MHz": 0.045}}}, "ground_state": {"method": "r²SCAN", "program": "dft", "energy_above_hull_meV_per_atom": 25, "magnetic_order": "none"}, "notes_on_the_results": {"notes": ["By Löwdin's projections, Cu's d orbitals hold 9.93 electrons, and dxy + dx²−y² − (dxz + dyz)/2 − dz² is +0.02, with z along the axis of Vzz. These counts move charge from anions to cations, so they compare only between sites with like neighbours, and to about 0.03 electron. A positive imbalance makes Vzz more positive, but uneven p orbitals, which aren't counted, often outweigh it.", "Where the asymmetry is near 1, Vzz's sign and axis say little.", "The remaining notes are on the crystal's structure and ground state.", "Learned potentials relaxed some other structures of this formula and put them higher, and DFT didn't calculate them, so one may still be lower."]}, "run_times": {"this_property": ["r²SCAN single point with electric field gradients (64 atoms, 5×5×5 k-mesh): 26 s on 16 vCPUs (AMD EPYC).", "r²SCAN single point (64 atoms, 5×5×5 k-mesh): 37 s on 16 vCPUs (AMD EPYC).", "Together these used 17 vCPU-minutes."]}}